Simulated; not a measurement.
{"material": "La2O3: its faces' surface energies, its particles' shapes", "method": "Worked out from our plane-wave PAW calculations of free films in VASP 6.6.1, whose r²SCAN+rVV10 structures were searched with the learned potential PET-MAD. The other functionals are single points on those. One-shot HSE06 is HSE06's energy and levels on r²SCAN+rVV10's orbitals, without self-consistency. A face's surface energy is the mean of its film's two sides, from the thickest film over 1.15 nm that kept its phase, and the lowest of its endings and cells, of which a larger bare one has to gain 0.025 J/m². A polar face counts only with ions that cancel most of its bound charge. A film's energy is its crystal's plus twice its lowest face's, and a particle's is its crystal's plus that of its Wulff shape over the listed faces alone. Phases are compared at equal numbers of cations, and a size is the thickness, or the diameter of a sphere, at the hexagonal (P-3m1) phase's density. This leaves out edges, surface stress, vibrations, strain, substrates and grain boundaries, and is only rough under about 2 nm. Water's chemical potential is counted from a free molecule's energy at 0 K, and is more negative when it's hotter or drier. 31 of the 31 planned films had ended, and a face isn't listed if all its films left their phase or lost their gap, or if it's polar and none has such ions. A film that is held by symmetry leaves its phase when let go. A method that lacks any face gives no crossing.", "known_errors": ["r²SCAN+rVV10's bare surface energies, as means over Wulff shapes, against 17 measured on oxides, nearly all by calorimetry on powders: 28% off on average (our mark is 25%), and 7 are too large in size; the changes between them are 79% off (mark 50%), and 37 of 49 go the right way. This missed our marks. The measurements disagree too: monoclinic ZrO2 has 3.45 J/m² by its heat of solution (Radha et al., 2009), and 1.93 by that of adsorbing water (Drazin and Castro, 2015).", "r²SCAN+rVV10's shifts of the outer atoms, against 18 from diffraction on TiO2, Al2O3, MgO and ZnO: 64% off on average (our mark is 40%), and 12 are too large in size; 16 of 18 have the right sign. This missed our marks.", "r²SCAN+rVV10's adsorption energies of water, with no vibrations, against 10 heats measured on oxides' powders: 39% off on average (our mark is 25%), and 10 are too large in size; the changes between them are 59% off (mark 50%), and 26 of 33 go the right way. This missed our marks.", "r²SCAN+rVV10's adsorption energies of water and ammonia, with no vibrations, against 6 from thermal desorption off single faces of TiO2 and MgO: 24% off on average (our mark is 25%), and 5 are too large in size; the changes between them are 40% off (mark 50%), and 6 of 6 go the right way. This met our marks.", "r²SCAN+rVV10's surface energies with water, against 7 measured on powders: 62% off on average (our mark is 25%), and 0 are too large in size; the changes between them are 92% off (mark 50%), and 13 of 17 go the right way. This missed our marks.", "r²SCAN+rVV10's crossing sizes for bare spheres, from each phase's mean surface energy and with no allowance for its own shape or density, against the 3 under which HfO2 and ZrO2 are found tetragonal and TiO2 as anatase: HfO2 0.5 nm against 3.7 nm; ZrO2 has the same phase lower at every size, against 24 nm; TiO2 has the same phase lower at every size, against 13 nm (our mark is twofold). This missed our marks.", "A search with twice the effort, from another seed, found a lower form, by over 0.02 J/m², in 0 of 40 bare films that keep their phase. The largest gain was 0.00 J/m², or 0% of their mean surface energy.", "The records give the forms so found, but a film with no such start may have missed as much.", "In PBEsol, Quantum ESPRESSO's energies for each area differ from VASP's by 1.1% on average, in 82 of our bare films.", "On average over the 28 of our bare La2O3 films that had both, one-shot HSE06 differs from self-consistent HSE06 by 0.1% in the energy for each area, +0.13 eV (+2.4%) in the ionisation energy and +0.15 eV (+3.5%) in the gap.", "A search with twice the effort, from another seed, found a lower form, by over 0.02 J/m², in 3 of 34 films with an ending or moved ions that keep their phase. The largest gain was 0.09 J/m², or 8% of their mean surface energy.", "The records give the forms so found, but a film with no such start may have missed as much."], "crystals": {"hexagonal (P-3m1)": {"energy_over_hexagonal (P-3m1)_meV_per_cation": {"r²SCAN+rVV10": 0.0, "r²SCAN": 0.0, "PBEsol": 0.0, "LDA": 0.0, "one-shot HSE06": 0.0}, "r²SCAN+rVV10_volume_per_cation_A3": 40.6}}, "bare": {"r²SCAN+rVV10_faces": {"hexagonal (P-3m1)": {"(0001)": {"J_per_m2": 0.97, "layers": 8, "percent_of_the_particle's_area": 15}, "(10-10)": {"J_per_m2": 1.65, "layers": 8, "percent_of_the_particle's_area": 0}, "(01-11)": {"J_per_m2": 0.93, "layers": 8, "percent_of_the_particle's_area": 84}, "(10-11)": {"J_per_m2": 1.5, "layers": 8, "percent_of_the_particle's_area": 0}, "(11-20)": {"J_per_m2": 1.31, "layers": 12, "percent_of_the_particle's_area": 0}}}}, "with water at a chemical potential of −1.5 eV": {"r²SCAN+rVV10_faces": {"hexagonal (P-3m1)": {"(0001)": {"J_per_m2": 0.97, "layers": 8, "H2O_per_nm2": 0.0, "percent_of_the_particle's_area": 13}, "(10-10)": {"J_per_m2": 1.09, "layers": 4, "H2O_per_nm2": 4.2, "percent_of_the_particle's_area": 0, "cell": "2×1"}, "(01-11)": {"J_per_m2": 0.87, "layers": 6, "H2O_per_nm2": 1.8, "percent_of_the_particle's_area": 62, "cell": "2×1"}, "(10-11)": {"J_per_m2": 1.01, "layers": 6, "H2O_per_nm2": 5.5, "percent_of_the_particle's_area": 24, "cell": "2×1"}, "(11-20)": {"J_per_m2": 1.14, "layers": 8, "H2O_per_nm2": 4.8, "percent_of_the_particle's_area": 1}}}}, "with water at a chemical potential of −1.0 eV": {"r²SCAN+rVV10_faces": {"hexagonal (P-3m1)": {"(0001)": {"J_per_m2": 0.97, "layers": 8, "H2O_per_nm2": 0.0, "percent_of_the_particle's_area": 1}, "(10-10)": {"J_per_m2": 0.53, "layers": 4, "H2O_per_nm2": 10.5, "percent_of_the_particle's_area": 26, "cell": "2×1"}, "(01-11)": {"J_per_m2": 0.55, "layers": 6, "H2O_per_nm2": 5.5, "percent_of_the_particle's_area": 39, "cell": "2×1"}, "(10-11)": {"J_per_m2": 0.56, "layers": 6, "H2O_per_nm2": 9.1, "percent_of_the_particle's_area": 34, "cell": "2×1"}, "(11-20)": {"J_per_m2": 0.75, "layers": 8, "H2O_per_nm2": 4.8, "percent_of_the_particle's_area": 0}}}}}